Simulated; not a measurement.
{"property": "capture of carriers at a defect's level", "host": "wurtzite ZnO", "formula": "ZnO", "space_group": "P6_3mc", "defect": "N on a site of O next to S on a site of O", "symbol": "N_O–S_O", "level": "(+2/+1)", "series": ["Capture at the levels of N_O–S_O in wurtzite ZnO", "Capture at the (+2/+1) level of N_O in wurtzite ZnO, alone and with a neighbouring defect", "Capture at the (+2/+1) level of S_O in wurtzite ZnO, alone and with a neighbouring defect"], "method": "Every value is calculated by DFT, and not measured, in our plane-wave PAW DFT code. Each is under its method's name: the screened hybrid HSE06; DD-r²SCAN, which is r²SCAN with a share of 1/ε∞ = 0.229 of unscreened exact exchange; the middle-range hybrid HISS; or plain r²SCAN, whose gap is too narrow. The cell has 140 sites, on r²SCAN's lattice, with one mean-value k-point and smooth cutoffs centred on 510 eV (HSE06 and HISS) and 540 eV (DD-r²SCAN and r²SCAN). Each charge's start came from a search of many sites, shapes and spins in r²SCAN and HSE06, on an earlier build. HSE06 relaxed those starts. To find two states that a downhill path joins, one charge's structure is then given the other charge and relaxed. Each method relaxed both states at those spins, and followed each along the line through the minima, with closed shells kept unpolarised. Lower electronic states were searched for at both minima's structures, and not at the other points. The points take a looser SCF tolerance than the default, which moved a test's energy by under 0.2 meV. Where the carrier leaves its orbital on the defect, the difference of the two curves is extended as a straight line. Levels have Kumagai and Oba's correction (Phys. Rev. B 89, 195205), and count from that method's own band edges. The ions beyond the cell are added, as a second vibration that a point charge displaces, to the relaxation energies, Huang–Rhys factors, light, barriers and cross-sections. Cross-sections follow Alkauskas, Yan and Van de Walle (Phys. Rev. B 90, 075202), on each method's anharmonic curves. All take HSE06's electron–phonon coupling with the bands within 26 meV of the edge, uncorrected for the cell's charge, and a point charge's Sommerfeld factor at HSE06's harmonic mean mass. That analysis is by our own code. There is no spin–orbit coupling, dispersion term, vibrational entropy or narrowing of the gap by vibrations.", "lab_check": {"result": "This kind missed most of the marks that were set before it was compared with measurements. Only its levels passed. The figures are HSE06's, mostly for Si, Ge and GaN, and no gate oxide or silicon nitride was checked.", "levels": "Passed in HSE06 and DD-r²SCAN, and missed in the other two. 55 of 57 were found, and missed by 0.13 eV on average (10% of the gap), and by up to 0.67. DD-r²SCAN's missed by 0.13, HISS's by 0.18 and r²SCAN's by 0.28. Differences within a host missed by 0.14 eV, which is 90% of their mean size, though those over 0.2 eV had the right sign in 93% of pairs. The only three in oxides (Ga₂O₃ and ZnO) were all about 0.4 eV too shallow (34 to 71% of their depth). HSE06's gaps of GaN and AlN are 8% too narrow, and the other hybrids' 5 to 16% too wide. Oxides' gaps may be further off.", "relaxation_energies": "Missed. 20 were too large by 0.17 eV on average (53% of the measured mean), as an offset and not a factor, and the other hybrids' were larger still. In GaN about 0.07 eV of that comes from how the measured ones are defined. Changes within a host were good to 28%, and those over 0.1 eV had the right sign in 96% of pairs. Ten phonon energies were 37% too low, largely as they leave out the ions beyond the cell.", "light": "Missed. All 16 energies were too low, by 0.45 eV on average (17%; DD-r²SCAN's missed by 12% and HISS's by 11%) and by up to 1.3 in ZnO, though changes over 0.2 eV within a host all had the right sign. Ten widths in GaN were within 11% on average, but their order was unreliable.", "cross_sections": "Missed badly. 30 of 44 got a value. The 16 that release under three times their relaxation energy were off by a median factor of 10, and by up to 10⁵. The other 14 were off by a median factor of about 6,000, and by up to 10¹⁰ or more, nearly all too low, as were all 7 at attractive centres.", "barriers": "Missed. The cross-sections' own had a value for only 11, which missed by 0.02 eV on average, or as much as their size. Of the 16 classical barriers on the curves, 8 were under 0.1 eV, and the rest were 0.12 to 2.3 eV. So a high barrier or a small cross-section here doesn't show that the real capture is slow."}, "known_error": "A random sample, of 69 levels of 25 defects, was repeated in HSE06 in a cell about twice as large, at one k-point. In gaps over 2 eV the levels moved by 0.3% of the gap on average, the relaxation energies by 1.5% of their mean and the barriers by 5% of theirs. In narrower gaps those were 1.3%, 7% and 27%, the last mostly in a few cases. Cross-sections typically moved under twofold, but at worst by over 10⁵ (in Ge). By the later, fuller set of those repeats, about one in nine distances between the minima, and one in seven Huang–Rhys factors, moved by 10% or more. Searching 26 crossings in all coordinates changed their barriers by about 20% of their mean, and lowered 5 by over 0.1 eV. In a small cell, VASP's HSE06 repeated 172 sums of the two relaxation energies to 0.3% of their mean in the wider gaps, and to 0.5% in the narrower. In one more it ended in another electronic state, and was 55% higher. A barrier that rests on an extended curve is rough. Searching 61 defects again, with three times the random moves, found a lower state at 7 of their 183 stable charges (4%).", "definitions": "Q is the mass-weighted distance along the straight line from the higher charge's minimum (x = 0) to the lower's (x = 1). A charge's relaxation energy is its energy at the other's structure above its own minimum. Its phonon energy is from the cell's curvature along Q about that minimum, and its Huang–Rhys factor counts the phonons in its relaxation. A barrier on the curves is the least classical energy at which the two states meet, with the carrier at its band's edge. Tunnelling or a crossing off the line can make a real activation energy far lower, and a repulsive centre's field adds to it. Marcus's is (released − λ)²/4λ, for the mean relaxation energy λ, where the two are within twofold. A capture is inverted if it releases more than the final charge's relaxation energy. Light's energies are vertical ones, between the level and that band's edge. They're given where they lie in the gap and both charges keep the carrier on the defect, and don't show that it glows. A width is at half height, for a Gaussian. It takes one vibration along the line for all those in the cell, and so is narrower than they would give wherever soft and stiff ones both take part. A cross-section is for direct capture by many phonons alone, into one final structure, and is the coefficient over √(3kT/m), with the density-of-states mass. It leaves out capture through excited or hydrogen-like states, other vibrations, Auger capture and light, so a real one can be far larger. The carrier is taken to be in its band, though many oxides trap holes by themselves. A host's atom between the sites, with an empty site beside it, has sometimes just swung aside by about 1 Å, with its bonds whole. A small v is a vacancy.", "notes_with_values_in_HSE06_unless_they_name_another_method": ["Some of these results are doubtful; see the notes after them."], "band_gap_eV": {"HSE06": 2.54, "DD-r²SCAN": 3.35, "HISS": 3.46, "r²SCAN": 1.26}, "level_above_valence_band_eV": {"HSE06": 0.59, "DD-r²SCAN": 1.05, "HISS": 1.08, "r²SCAN": -0.21}, "distance_between_the_minima_u½Å": {"HSE06": 3.29, "DD-r²SCAN": 3.3, "HISS": 3.27, "r²SCAN": 2.99}, "longest_move_of_an_atom_Å": {"HSE06": 0.24, "DD-r²SCAN": 0.23, "HISS": 0.22, "r²SCAN": 0.21}, "part_of_each_relaxation_energy_from_ions_beyond_the_cell_eV": 0.21, "states": [{"charge": 2, "net_spin_μB": 1, "structure_in_HSE06": "One N lies 0.90 Å from a 4-fold site of O, with 1 S at 1.66 Å and 3 Zn at 2.04 to 2.09 Å. One S lies 0.77 Å from a 4-fold site of O, with 1 N at 1.66 Å, 3 Zn at 2.33 to 2.38 Å and 1 O at 2.93 Å. Those two atoms are 1.66 Å apart.", "relaxation_is_a_rough_one_from_an_extended_curve_in": "r²SCAN", "relaxation_energy_eV": {"HSE06": 0.82, "DD-r²SCAN": 0.88, "HISS": 0.94, "r²SCAN": 0.64}, "phonon_energy_meV": {"HSE06": 23, "DD-r²SCAN": 24, "HISS": 25, "r²SCAN": 21}, "Huang_Rhys_factor": {"HSE06": 30.0, "DD-r²SCAN": 31.0, "HISS": 33.0, "r²SCAN": 23.0}}, {"charge": 1, "net_spin_μB": 0, "structure_in_HSE06": "One N lies 0.81 Å from a 4-fold site of O, with 1 S at 1.81 Å and 3 Zn at 1.95 to 2.01 Å. One S lies 0.65 Å from a 4-fold site of O, with 1 N at 1.81 Å and 4 Zn at 2.29 to 2.69 Å. Those two atoms are 1.81 Å apart.", "relaxation_energy_eV": {"HSE06": 0.88, "DD-r²SCAN": 0.93, "HISS": 0.98, "r²SCAN": 0.72}, "phonon_energy_meV": {"HSE06": 23, "DD-r²SCAN": 24, "HISS": 25, "r²SCAN": 22}, "Huang_Rhys_factor": {"HSE06": 32.0, "DD-r²SCAN": 33.0, "HISS": 34.0, "r²SCAN": 27.0}}], "electron_capture": {"reaction": "N_O–S_O(+2) + e⁻ → N_O–S_O(+1)", "centre": "attractive", "energy_released_eV": {"HSE06": 1.96, "DD-r²SCAN": 2.3, "HISS": 2.38, "r²SCAN": 1.46}, "Marcus's_barrier_eV": {"HSE06": 0.36, "DD-r²SCAN": 0.53, "HISS": 0.53, "r²SCAN": 0.23}, "emitted_light_eV": {"HSE06": 1.07, "DD-r²SCAN": 1.36, "HISS": 1.4, "r²SCAN": 0.75}, "its_width_at_0_K_eV": {"HSE06": 0.41, "DD-r²SCAN": 0.42, "HISS": 0.43, "r²SCAN": 0.38}, "absorbed_light_that_frees_the_carrier_eV": {"DD-r²SCAN": 3.18, "HISS": 3.32}, "doubts_on_the_cross_section": "An attractive centre often captures much faster through its hydrogen-like states.", "direct_multiphonon_cross_section_at_300_K_cm²": {"HSE06": 2.9e-19, "DD-r²SCAN": 3.1e-21, "HISS": 2.3e-21, "r²SCAN": 1.4e-17}, "its_range_among_the_hybrids_in_decades": 2.1, "in_HSE06": {"coupling_eV_per_u½Å": 0.0028, "coupling_taken_at": "N_O–S_O(+1)", "Sommerfeld_factor_at_300_K": 18.0, "coefficient_at_300_K_cm³_per_s": 6.7e-12, "cross_section_cm²": {"150 K": 4.1e-20, "450 K": 1.4e-18}, "its_activation_energy_near_300_K_eV": 0.1}}, "hole_capture": {"reaction": "N_O–S_O(+1) + h⁺ → N_O–S_O(+2)", "centre": "repulsive", "energy_released_eV": {"HSE06": 0.59, "DD-r²SCAN": 1.05, "HISS": 1.08, "r²SCAN": -0.21}, "barrier_rests_on_an_extended_curve_in": "DD-r²SCAN and HISS", "barrier_on_the_curves_eV": {"HSE06": 0.02, "DD-r²SCAN": 0.01, "HISS": 0.01}, "Marcus's_barrier_eV": {"HSE06": 0.02, "DD-r²SCAN": 0.01, "HISS": 0.0, "r²SCAN": 0.29}, "emitted_light_eV": {"DD-r²SCAN": 0.17, "HISS": 0.14}, "absorbed_light_that_frees_the_carrier_eV": {"HSE06": 1.47, "DD-r²SCAN": 1.99, "HISS": 2.06, "r²SCAN": 0.51}, "direct_multiphonon_cross_section_at_300_K_cm²": {"HSE06": 6.6e-19, "DD-r²SCAN": 1.2e-18, "HISS": 1.3e-18, "r²SCAN": 3.8e-24}, "its_range_among_the_hybrids_in_decades": 0.3, "in_HSE06": {"coupling_eV_per_u½Å": 0.0053, "coupling_taken_at": "N_O–S_O(+2)", "Sommerfeld_factor_at_300_K": 0.0015, "coefficient_at_300_K_cm³_per_s": 5.9e-12, "cross_section_cm²": {"150 K": 9.1e-20, "450 K": 1.5e-18}, "its_activation_energy_near_300_K_eV": 0.06}}, "agreement_between_methods": {"the_level_lies": {"in the gap's lower half": "HSE06, DD-r²SCAN and HISS", "outside the gap": "r²SCAN"}, "the_lower_barrier_on_the_curves_is": {"the hole's": "HSE06, DD-r²SCAN and HISS", "the electron's": "r²SCAN"}, "the_electron's_capture_is": {"inverted": "HSE06, DD-r²SCAN, HISS and r²SCAN"}, "the_hole's_capture_is": {"not inverted": "HSE06 and r²SCAN", "inverted": "DD-r²SCAN and HISS"}, "range_of_λ_among_the_hybrids_as_percent_of_its_mean": 12}, "atoms_in_HSE06": {"orbital_that_takes_the_carrier": "By Löwdin's projections at x = 0.5 and one k-point, which can make like atoms differ, it has 39% on N1 (mostly p) and 32% on S1 (mostly p), and 1% on the half of the atoms that is furthest from the defect.", "bonds_and_near_distances_that_change_most_Å_from_+2_to_+1": ["Zn6–S1 3.059 → 2.691", "N1–S1 1.664 → 1.811", "Zn2–N1 2.076 → 1.946", "Zn5–S1 2.384 → 2.302", "Zn3–N1 2.091 → 2.012", "Zn2–O1 1.851 → 1.895"], "columns": "atom | place at x = 0, in Å from the defect's middle | move to x = 1, in Å | moments at x = 0 and 1, in μB | Bader charges likewise", "nearest_atoms": ["N1 | -0.41 -0.72 0.01 | 0.07 -0.10 0.06 | 0.38 0.00 | -1.28 -1.26", "S1 | 0.41 0.72 -0.01 | 0.12 0.04 0.06 | 0.33 0.00 | 0.07 -0.41", "Zn1 | -2.28 -0.51 0.82 | 0.09 -0.02 -0.03 | 0.01 0.00 | 1.29 1.27", "Zn2 | 1.27 -1.18 1.13 | -0.06 -0.06 0.03 | 0.07 0.00 | 1.22 1.19", "Zn3 | -0.58 -1.52 -1.91 | 0.01 0.05 0.10 | 0.03 0.00 | 1.29 1.27", "Zn4 | -0.97 2.34 0.93 | 0.04 -0.04 -0.04 | 0.01 0.00 | 1.23 1.22", "Zn5 | 0.99 1.20 -2.28 | -0.05 0.01 0.10 | 0.03 0.00 | 1.25 1.23", "Zn6 | 2.87 2.30 0.90 | -0.17 -0.16 -0.04 | 0.01 0.00 | 1.26 1.26", "O1 | 2.73 -1.72 0.12 | 0.01 -0.01 0.03 | 0.01 0.00 | -1.28 -1.29"]}, "curves_in_HSE06": {"columns": "x | Q in u½Å | the cell's energy in eV above its own minimum, of N_O–S_O(+2) | of N_O–S_O(+1). Brackets mark a point that the curve leaves out, as one charge's electrons are changing their state there or before it, and a dash one that wasn't obtained.", "points": ["-1.76 | -5.80 | 2.632 | (5.102)", "-1.34 | -4.40 | 1.425 | (3.748)", "-0.91 | -2.99 | 0.621 | 2.515", "-0.46 | -1.52 | 0.153 | 1.457", "0.00 | 0.00 | 0.000 | 0.674", "0.25 | 0.82 | 0.041 | 0.378", "0.50 | 1.64 | 0.161 | 0.168", "0.75 | 2.47 | 0.354 | 0.042", "1.00 | 3.29 | 0.612 | 0.000", "1.46 | 4.79 | (1.196) | 0.145", "1.92 | 6.31 | – | 0.620", "2.36 | 7.75 | – | 1.437", "2.77 | 9.11 | – | 2.661"]}, "host_crystal": {"primitive_cell_Å": ["3.2354 0.0000 0.0000", "-1.6177 2.8020 0.0000", "0.0000 0.0000 5.2115"], "supercell_matrix": [[2, 4, -1], [1, -3, -1], [-4, -3, -1]], "nearest_image_Å": 12.4, "means_over_directions_in_r²SCAN": {"optical_permittivity": 4.36, "static_permittivity": 9.08, "mean_longitudinal_optical_phonon_meV": 70}, "masses_of_one_band_and_valley_in_HSE06": {"electron": {"density_of_states": 0.25, "harmonic_mean": 0.25}, "hole": {"density_of_states": 1.7, "harmonic_mean": 0.7}}}, "notes_on_the_results": {"notes_with_values_in_HSE06_unless_they_name_another_method": ["In r²SCAN the search's lowest N_O–S_O(+1) had a net spin of 2 μB, but that method's values here are at HSE06's spin.", "In r²SCAN the level lies outside the gap, so one of the two charges would give up its carrier to a band."]}, "run_times": ["HSE06 relaxation and search for lower electronic states in our DFT code, 3 runs (140 atoms): 20 to 30 s each on one H100.", "HSE06 in our DFT code: both charges' relaxations, the points of both curves, and the searches for lower electronic states (140 atoms): 202 s on one H100.", "HSE06 relaxation of the perfect supercell, and band edges in the primitive cell, in our DFT code (140 atoms): 13 s on one H200.", "HSE06 electron–phonon couplings with the band edges in our DFT code (140 atoms): 109 s on one H100.", "DD-r²SCAN in our DFT code: both charges' relaxations, the points of both curves, and the searches for lower electronic states (140 atoms): 217 s on one H100.", "DD-r²SCAN relaxation of the perfect supercell, and band edges in the primitive cell, in our DFT code (140 atoms): 17 s on one H200.", "HISS in our DFT code: both charges' relaxations, the points of both curves, and the searches for lower electronic states (140 atoms): 234 s on one H100.", "HISS relaxation of the perfect supercell, and band edges in the primitive cell, in our DFT code (140 atoms): 26 s on one H200.", "r²SCAN in our DFT code: both charges' relaxations, the points of both curves, and the searches for lower electronic states (140 atoms): 805 s on 32 vCPUs (AMD EPYC 9755).", "r²SCAN relaxation of the perfect supercell, and band edges in the primitive cell, in our DFT code (140 atoms): 12 s on 32 vCPUs (AMD EPYC)."]}